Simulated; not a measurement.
{"formula": "CuZn", "space_group": "C2/m", "property": "relaxed structure and formation energy", "method": {"name": "r²SCAN", "program": "our DFT code", "known_error": "On alloys and other crystals with few anions or none in our tests, it missed measured formation enthalpies by 0.05 eV per atom and volumes by 1.5% on average. Its competing phases and elements may have used any of our builds. Put on one zero, their energies agreed within 0.13 meV per atom in nine of ten, but about one magnetic run in fifty ended in another state."}, "notes": ["A learned potential took the relaxation's first steps, and DFT finished it. No distortion of lower symmetry was looked for, except any that an order of spins or orbitals brings, so the crystal may be unstable against one.", "The hull is built from a list of measured and predicted phases of these elements, in the same method. Most of those were relaxed by a learned potential and then loosely by DFT, which in a few left the potential's cell as it was.", "In our tests the cohesive energies of 22 transition metals missed by 0.4 eV per atom on average, and a compound carries its elements' errors in proportion.", "The states at the Fermi level are averaged over about 0.1 eV.", "The formation energy is relative to fcc Cu and hcp Zn."], "structure": {"cell": {"a": 9.323, "b": 2.723, "c": 4.32, "beta": 114.43}, "sites": [["Cu", "4i", 0.128, 0, 0.3169], ["Zn", "4i", 0.3792, 0, 0.1869]], "relaxed_in": "r²SCAN", "before_relaxation": {"source": "a calculated one from the Alexandria database", "space_group": "C2/m", "cell": {"a": 9.437, "b": 2.743, "c": 4.426, "beta": 114.1}, "sites": [["Cu", "4i", 0.1286, 0, 0.3127], ["Zn", "4i", 0.3796, 0, 0.1917]]}}, "values": {"formation_energy_eV_per_atom": -0.092, "energy_above_hull_meV_per_atom": 18, "cohesive_energy_eV_per_atom": 2.78, "band_gap_eV": 0.0, "states_at_fermi_level_per_eV_per_atom": 0.25, "unenhanced_sommerfeld_coefficient_mJ_per_K2_per_mol_of_atoms": 0.58, "density_g_per_cm3": 8.58, "volume_Å3_per_atom": 12.48, "magnetic_order": "none", "dimensions_of_bonding": 3, "is_polar": false, "nearest_neighbours_Å": {"Cu–Zn": 2.54}, "neighbours": {"Cu": "7 Zn (4 at 2.54, 2 at 2.56 and 1 at 2.62 Å) and 5 Cu (2 at 2.56, 2 at 2.72 and 1 at 2.79 Å) [anticuboctahedron]", "Zn": "7 Cu (4 at 2.54, 2 at 2.56 and 1 at 2.62 Å) and 5 Zn (2 at 2.65, 1 at 2.71 and 2 at 2.72 Å) [anticuboctahedron]"}, "lowest_mixture_of_other_formulas": [{"formula": "Cu5Zn8", "space_group": "I-43m", "share_of_atoms": 0.684, "formation_energy_eV_per_atom": -0.126, "structure_is_from": "the Materials Project"}, {"formula": "Cu3Zn", "space_group": "Pm-3m", "share_of_atoms": 0.316, "formation_energy_eV_per_atom": -0.076, "structure_is_by_analogy": true}], "energy_above_that_mixture_meV_per_atom": 18}, "measured": ["Measured on CuZn (Pm-3m): band gap 0 eV (metallic, no gap).", "Measured on CuZn (zhanghengite, Pm-3m): density 8.32 g/cm³ (calculated from X-ray cell).", "Measured on CuZn (Pm-3m): formation enthalpy -23 kJ/mol.", "Measured on CuZn (Pm-3m): formation enthalpy -24.1 kJ/mol (ordered).", "Measured on CuZn (Pm-3m): formation enthalpy -23 kJ/mol, or -0.12 eV/atom.", "Measured on ZnCu (Pm-3m): volume 12.77 Å³/atom (diffraction)."], "repeats": [{"of": "relaxation and ground state", "report": ["VASP relaxed CuZn again in r²SCAN, from our DFT code's structure but with its own starting spins, with VASP's own PAW files and energies of the elements. Our DFT code's values are in brackets.", "It has space group C2/m, with a = 9.284 Å (9.323 Å), b = 2.749 Å (2.723 Å), c = 4.287 Å (4.320 Å), β = 114.16° (114.43°), and no atom shifted by more than 0.025 Å within the cell.", "Formation energy: −0.092 eV per atom (−0.092).", "Volume: 12.48 Å³ per atom (12.48).", "Gap: 0.00 eV (0.00)."], "run_times": {"this_calculation": ["The learned potential PET-OMat, finite-difference Hessian to precondition DFT's relaxation, 2 runs (4 atoms): 14 to 15 s each on 4 vCPUs (Intel Xeon)."]}}], "notes_on_the_results": {"notes": ["Another structure of this formula, a measured one (COD 9008814) in space group Pm-3m, lies 16 meV per atom below the crystal. That structure has a formation energy of −0.108 eV per atom and 12.4 Å³ per atom, and is listed with 2 atoms in its primitive cell. On its own mesh of k-points, that structure's gap is zero in r²SCAN.", "No lower state came from starting with parallel spins."]}, "run_times": {"relaxation_and_ground_state": ["The learned potential PET-MAD, first guess at the structure, which DFT may not use (4 atoms): 10 s on 4 vCPUs (AMD EPYC).", "Our DFT code, r²SCAN single point, 4 runs (4 atoms): from 9 s (200 k-points, spin-polarised) to 14 s (648 k-points, spin-polarised, light settings) on 4 vCPUs (Intel Xeon), summing to 45 s.", "Our DFT code, r²SCAN relaxation, 2 runs (4 atoms): 21 s (784 k-points, 10 steps) and 41 s (4,320 k-points, 8 steps) on 16 vCPUs (Intel Xeon).", "Our DFT code, r²SCAN single point with band energies (4 atoms, 972 k-points, bands at 1,074 k-points): 9 s on 16 vCPUs (Intel Xeon).", "Together these used 23 vCPU-minutes."]}}